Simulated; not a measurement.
{"material": "PtSn₄ on Si(110)", "family": "metallic compounds on silicon and germanium", "design": {"semiconductor": "Si", "face": "(110)", "contact": "PtSn4"}, "name": "PtSn₄ on Si(110)", "semiconductor": "Si", "semiconductor_face": "(110)", "contact": "PtSn4", "contact_structure": "relaxed from COD 1522862", "contact_space_group": "Ccce", "spin": "none, so any magnetic order is left out", "terminating_element": null, "segregated_element": null, "method": "Periodic cells of alternating semiconductor and contact, each with two interfaces and its own orientation of the contact, which takes the strain. The learned potential PET-MAD chose each cell's endings and arrangement. Our DFT code then relaxed all but the semiconductor's middle in r²SCAN (PAW, 480 eV). A barrier joins r²SCAN's Fermi level to the bulk's HSE06 band edges through the electrostatic potential in that middle, with spin–orbit coupling in the valence edge. It and the interface energy are means of the cell's two interfaces. The interface energy is against the bulk semiconductor and the strained contact, whose strain energy is the learned potential's, at the chemical potentials given, and against the pure element for any added atoms. A relaxation has settled once its forces are under 0.12 eV/Å and the next step promises under 0.03 eV, or once they are under 0.35 eV/Å and two steps have gained under 0.03 eV.", "check_against_measurements": {"summary": "This method failed its comparison with measurements on such contacts. Against published barriers of 12 compound contacts on Si and Ge, half of them sputtered nitrides and most with one reading, it was 0.30 eV off (root mean square). The difference between two contacts was 0.36 eV off, which is worse than the 0.26 eV of predicting none, and had the right sign in only 7 of 18 pairs that differ by 0.2 eV or more. Three of the nitrides, including the worst miss, had an amorphous layer at the interface, which the calculation lacks, but it fails without them too. SiGe and interface energies are unchecked. So these values are this method's, and aren't known to be a real contact's.", "properties": {}}, "notes": ["every interface is clean and at 0 K; the search lets the outer 3 to 4 Å of each crystal mix, which for a reactive metal can take up most or all of the contact, as that may be only 11 Å thick", "the search is short and can miss the lowest arrangement, and the barriers have no image lowering or band bending", "the k-mesh is shifted to leave out the zone's centre, so states at a band's very edge aren't sampled; a negative barrier means that the Fermi level lies in the band, and its size is rough", "VASP supplied the band edges' small steps from the k-mesh to the true extrema, and the spin–orbit shift"], "electron_barrier_eV": 0.76, "hole_barrier_eV": 0.36, "hse06_band_gap_eV": 1.12, "interface_energy_J_per_m2": 0.6, "values_are": "means over the cells", "cells_without_a_result": 0, "barrier_standard_error_eV": 0.1, "barrier_standard_error_is": "from the 0.14 eV by which such a contact's cells usually scatter", "chemical_potentials_against_the_elements_eV": {"Si": 0.0, "Pt": -0.8, "Sn": -0.2}, "cells": [{"contact_face": "(131)", "contact_strains_percent": [6.4, -3.6], "area_angstrom2": 83.7, "formula": "Pt11Si112Sn35", "electron_barrier_eV": 0.81, "hole_barrier_eV": 0.31, "interface_energy_J_per_m2": 0.62, "k_mesh": [4, 4, 1], "largest_force_eV_per_angstrom": 0.074, "relaxation_settled": true, "thickest_mixed_layer_angstrom": 0.0, "contact_atoms": 46, "contact_atoms_over_3.6_angstrom_from_the_semiconductors": 30, "structure_from_the_learned_potential": {"lattice_angstrom": [[7.693, 5.44, 0.0], [-7.693, 5.44, 0.0], [1.819, 1.6, 40.655]], "species": ["Sn", "Pt", "Pt", "Sn", "Sn", "Sn", "Sn", "Pt", "Sn", "Sn", "Sn", "Sn", "Pt", "Si", "Si", "Si", "Si", "Si", "Si", "Si", "Si", "Si", "Si", "Si", "Si", "Si", "Si", "Si", "Si", "Si", "Si", "Si", "Si", "Si", "Si", "Si", "Si", "Si", "Si", "Si", "Si", "Si", "Si", "Si", "Si", "Si", "Si", "Si", "Si", "Si", "Si", "Si", "Si", "Si", "Si", "Si", "Si", "Si", "Si", "Si", "Si", "Si", "Si", "Si", "Si", "Si", "Si", "Si", "Si", "Si", "Si", "Si", "Si", "Si", "Si", "Si", "Si", "Si", "Si", "Si", "Si", "Si", "Si", "Si", "Si", "Si", "Si", "Si", "Si", "Si", "Si", "Si", "Si", "Si", "Si", "Si", "Si", "Si", "Si", "Si", "Si", "Si", "Si", "Si", "Si", "Si", "Si", "Si", "Si", "Si", "Si", "Si", "Si", "Si", "Si", "Si", "Si", "Si", "Si", "Si", "Si", "Si", "Si", "Si", "Si", "Pt", "Sn", "Sn", "Sn", "Pt", "Pt", "Sn", "Sn", "Sn", "Sn", "Sn", "Sn", "Sn", "Sn", "Pt", "Pt", "Sn", "Sn", "Sn", "Sn", "Sn", "Sn", "Sn", "Sn", "Pt", "Pt", "Sn", "Sn", "Sn", "Sn", "Sn", "Sn", "Sn"], "cartesian_positions_angstrom": [[1.576, 6.13, -16.391], [-3.315, 6.304, -15.988], [0.711, 3.536, -15.833], [-4.206, 3.674, -15.575], [-1.628, 1.979, -15.446], [3.478, 3.368, -15.365], [0.297, 9.63, -14.588], [1.954, 7.416, -14.014], [0.19, 5.314, -13.66], [1.168, 1.892, -13.65], [3.916, 5.659, -13.458], [-2.617, 6.048, -13.388], [6.572, 6.078, -13.133], [1.916, 8.378, -11.846], [-0.187, 9.677, -11.676], [-3.65, 4.108, -11.684], [-1.806, 2.486, -11.665], [-1.991, 8.073, -11.607], [3.866, 4.067, -11.408], [0.002, 4.009, -11.395], [1.956, 2.782, -11.32], [1.929, 6.939, -9.802], [-3.768, 5.358, -9.652], [0.024, 5.524, -9.614], [-0.049, 10.838, -9.608], [-1.93, 6.822, -9.611], [3.831, 5.52, -9.585], [-5.745, 6.663, -9.599], [-1.908, 1.386, -9.584], [1.93, 8.157, -7.752], [1.932, 2.69, -7.714], [0.036, 4.106, -7.71], [3.823, 4.106, -7.69], [-1.942, 8.182, -7.69], [-1.896, 2.748, -7.678], [-3.832, 4.068, -7.691], [0.002, 9.502, -7.682], [1.928, 6.812, -5.795], [-1.926, 6.801, -5.775], [-1.912, 1.363, -5.77], [1.925, 1.36, -5.767], [-3.848, 5.44, -5.772], [0.005, -0.002, -5.768], [0.011, 5.446, -5.77], [3.845, 5.45, -5.761], [-3.846, 4.08, -3.846], [0.0, 9.519, -3.846], [0.0, 4.08, -3.846], [3.846, 4.08, -3.846], [-1.923, 8.159, -3.846], [1.923, 2.72, -3.846], [1.923, 8.159, -3.846], [-1.923, 2.72, -3.846], [-1.923, 6.8, -1.923], [1.923, 1.36, -1.923], [1.923, 6.8, -1.923], [-1.923, 1.36, -1.923], [-7.693, 5.44, -1.923], [3.846, 5.44, -1.923], [-3.846, 5.44, -1.923], [0.0, 5.44, -1.923], [0.0, 9.519, 0.0], [3.846, 4.08, 0.0], [-3.846, 4.08, 0.0], [0.0, 4.08, 0.0], [1.923, 2.72, 0.0], [-1.923, 2.72, 0.0], [-1.923, 8.159, 0.0], [1.923, 8.159, 0.0], [1.923, 1.36, 1.923], [-1.923, 1.36, 1.923], [-1.923, 6.8, 1.923], [1.923, 6.8, 1.923], [3.846, 5.44, 1.923], [0.0, 5.44, 1.923], [-7.693, 5.44, 1.923], [-3.846, 5.44, 1.923], [3.846, 4.08, 3.846], [0.0, 4.08, 3.846], [0.0, 9.519, 3.846], [-3.846, 4.08, 3.846], [-1.923, 2.72, 3.846], [1.923, 8.159, 3.846], [1.923, 2.72, 3.846], [-1.923, 8.159, 3.846], [-1.925, 1.344, 5.757], [1.921, 6.804, 5.786], [1.921, 1.355, 5.763], [-1.931, 6.801, 5.768], [-0.005, 5.447, 5.759], [-3.851, 5.436, 5.77], [3.837, 5.433, 5.788], [0.001, -0.011, 5.779], [1.91, 2.717, 7.681], [-3.847, 4.062, 7.686], [-1.94, 8.164, 7.69], [-0.009, 4.082, 7.671], [-1.925, 2.703, 7.671], [-0.004, 9.512, 7.716], [3.833, 4.081, 7.733], [1.925, 8.145, 7.738], [-0.01, 5.48, 9.563], [-5.778, 6.778, 9.585], [-3.874, 5.423, 9.603], [-1.954, 6.802, 9.604], [5.752, 6.798, 9.604], [-0.012, 10.852, 9.662], [1.941, 6.788, 9.689], [3.855, 5.403, 9.707], [0.015, 4.064, 11.408], [-1.972, 2.827, 11.442], [1.93, 2.737, 11.458], [-3.952, 4.127, 11.576], [-1.922, 8.095, 11.578], [0.018, 9.444, 11.588], [1.914, 8.067, 11.693], [3.857, 4.071, 11.701], [5.738, 6.75, 13.183], [-1.866, 6.514, 13.343], [0.014, 0.08, 13.375], [-4.04, 5.586, 13.461], [0.116, 5.109, 13.48], [1.729, 1.662, 13.518], [3.896, 5.44, 13.713], [1.857, 6.769, 13.744], [0.654, 3.312, 15.031], [-1.516, 7.967, 15.43], [-4.252, 4.01, 15.562], [-1.853, 2.278, 15.568], [4.942, 4.928, 15.899], [1.312, 7.804, 15.917], [0.17, 10.396, 15.991], [2.958, 3.193, 16.268], [0.231, 5.438, 16.518], [-2.974, 6.072, 17.293], [3.361, 6.612, 17.318], [0.172, 2.522, 18.004], [5.323, 4.021, 18.494], [0.24, 7.877, 18.567], [-0.855, 5.058, 18.95], [3.072, 2.329, 18.894], [-5.784, 5.254, 19.17], [-3.173, 3.379, 19.224], [1.982, 4.848, 19.467], [6.374, 6.22, 20.201], [-2.522, 6.718, 20.392], [1.779, 8.0, 21.24], [-0.681, 4.061, 21.507], [1.856, 2.2, 21.446], [-6.947, 5.126, 21.755], [-3.026, 2.375, 21.796], [3.586, 5.248, 22.179], [-1.599, 8.968, 22.118], [-3.95, 4.946, 22.328], [0.384, 6.23, 23.425], [-0.894, 1.373, 23.353], [3.446, 2.41, 24.137], [0.802, 9.367, 24.217]]}, "structure_relaxed_in_r2scan": {"lattice_angstrom": [[7.693, 5.44, 0.0], [-7.693, 5.44, 0.0], [1.87, 1.615, 40.653]], "species": ["Sn", "Pt", "Pt", "Sn", "Sn", "Sn", "Sn", "Pt", "Sn", "Sn", "Sn", "Sn", "Pt", "Si", "Si", "Si", "Si", "Si", "Si", "Si", "Si", "Si", "Si", "Si", "Si", "Si", "Si", "Si", "Si", "Si", "Si", "Si", "Si", "Si", "Si", "Si", "Si", "Si", "Si", "Si", "Si", "Si", "Si", "Si", "Si", "Si", "Si", "Si", "Si", "Si", "Si", "Si", "Si", "Si", "Si", "Si", "Si", "Si", "Si", "Si", "Si", "Si", "Si", "Si", "Si", "Si", "Si", "Si", "Si", "Si", "Si", "Si", "Si", "Si", "Si", "Si", "Si", "Si", "Si", "Si", "Si", "Si", "Si", "Si", "Si", "Si", "Si", "Si", "Si", "Si", "Si", "Si", "Si", "Si", "Si", "Si", "Si", "Si", "Si", "Si", "Si", "Si", "Si", "Si", "Si", "Si", "Si", "Si", "Si", "Si", "Si", "Si", "Si", "Si", "Si", "Si", "Si", "Si", "Si", "Si", "Si", "Si", "Si", "Si", "Si", "Pt", "Sn", "Sn", "Sn", "Pt", "Pt", "Sn", "Sn", "Sn", "Sn", "Sn", "Sn", "Sn", "Sn", "Pt", "Pt", "Sn", "Sn", "Sn", "Sn", "Sn", "Sn", "Sn", "Sn", "Pt", "Pt", "Sn", "Sn", "Sn", "Sn", "Sn", "Sn", "Sn"], "cartesian_positions_angstrom": [[1.576, 6.107, -16.395], [-3.323, 6.316, -15.961], [0.746, 3.506, -15.819], [-4.215, 3.707, -15.555], [-1.646, 2.003, -15.456], [3.516, 3.374, -15.354], [0.324, 9.649, -14.565], [1.935, 7.417, -14.012], [0.184, 5.313, -13.655], [1.111, 1.975, -13.612], [3.892, 5.685, -13.441], [-2.632, 6.067, -13.344], [6.569, 6.086, -13.129], [1.899, 8.401, -11.838], [-0.201, 9.665, -11.667], [-3.649, 4.095, -11.681], [-1.806, 2.49, -11.644], [-1.997, 8.07, -11.598], [3.856, 4.061, -11.406], [0.01, 4.002, -11.389], [1.966, 2.76, -11.283], [1.928, 6.943, -9.81], [-3.764, 5.34, -9.645], [0.026, 5.523, -9.61], [-0.054, 10.831, -9.601], [-1.934, 6.816, -9.61], [3.827, 5.521, -9.584], [-5.743, 6.636, -9.579], [-1.911, 1.381, -9.575], [1.929, 8.154, -7.756], [1.934, 2.69, -7.713], [0.034, 4.103, -7.707], [3.826, 4.1, -7.691], [-1.937, 8.176, -7.689], [-1.897, 2.746, -7.674], [-3.834, 4.06, -7.685], [0.003, 9.497, -7.681], [1.926, 6.81, -5.797], [-1.927, 6.798, -5.775], [-1.912, 1.359, -5.769], [1.925, 1.358, -5.767], [-3.847, 5.438, -5.772], [0.006, -0.004, -5.768], [0.011, 5.443, -5.771], [3.844, 5.447, -5.763], [-3.846, 4.08, -3.846], [0.0, 9.519, -3.846], [0.0, 4.08, -3.846], [3.846, 4.08, -3.846], [-1.923, 8.159, -3.846], [1.923, 2.72, -3.846], [1.923, 8.159, -3.846], [-1.923, 2.72, -3.846], [-1.923, 6.8, -1.923], [1.923, 1.36, -1.923], [1.923, 6.8, -1.923], [-1.923, 1.36, -1.923], [-7.693, 5.44, -1.923], [3.846, 5.44, -1.923], [-3.846, 5.44, -1.923], [0.0, 5.44, -1.923], [0.0, 9.519, 0.0], [3.846, 4.08, 0.0], [-3.846, 4.08, 0.0], [0.0, 4.08, 0.0], [1.923, 2.72, 0.0], [-1.923, 2.72, 0.0], [-1.923, 8.159, 0.0], [1.923, 8.159, 0.0], [1.923, 1.36, 1.923], [-1.923, 1.36, 1.923], [-1.923, 6.8, 1.923], [1.923, 6.8, 1.923], [3.846, 5.44, 1.923], [0.0, 5.44, 1.923], [-7.693, 5.44, 1.923], [-3.846, 5.44, 1.923], [3.846, 4.08, 3.846], [0.0, 4.08, 3.846], [0.0, 9.519, 3.846], [-3.846, 4.08, 3.846], [-1.923, 2.72, 3.846], [1.923, 8.159, 3.846], [1.923, 2.72, 3.846], [-1.923, 8.159, 3.846], [-1.923, 1.347, 5.764], [1.921, 6.806, 5.79], [1.921, 1.358, 5.767], [-1.93, 6.8, 5.769], [-0.003, 5.446, 5.76], [-3.85, 5.436, 5.772], [3.839, 5.436, 5.791], [0.003, -0.01, 5.781], [1.913, 2.722, 7.684], [-3.844, 4.061, 7.687], [-1.937, 8.164, 7.69], [-0.008, 4.082, 7.674], [-1.921, 2.706, 7.68], [-0.003, 9.512, 7.718], [3.838, 4.082, 7.735], [1.928, 8.148, 7.741], [-0.009, 5.484, 9.564], [-5.774, 6.772, 9.582], [-3.869, 5.42, 9.602], [-1.954, 6.803, 9.605], [5.753, 6.8, 9.617], [-0.01, 10.858, 9.661], [1.945, 6.785, 9.688], [3.861, 5.411, 9.706], [0.03, 4.062, 11.4], [-1.961, 2.833, 11.462], [1.947, 2.74, 11.444], [-3.942, 4.126, 11.572], [-1.92, 8.1, 11.571], [0.028, 9.433, 11.572], [1.926, 8.065, 11.686], [3.86, 4.079, 11.696], [5.754, 6.743, 13.202], [-1.854, 6.52, 13.334], [0.03, 0.077, 13.34], [-4.026, 5.603, 13.448], [0.131, 5.143, 13.452], [1.733, 1.653, 13.487], [3.88, 5.453, 13.688], [1.869, 6.778, 13.75], [0.644, 3.321, 14.992], [-1.49, 7.97, 15.424], [-4.22, 3.994, 15.524], [-1.836, 2.257, 15.614], [4.915, 4.92, 15.875], [1.334, 7.804, 15.934], [0.163, 10.376, 15.95], [2.96, 3.152, 16.208], [0.181, 5.445, 16.487], [-2.99, 6.067, 17.302], [3.369, 6.618, 17.323], [0.127, 2.547, 18.052], [5.291, 3.985, 18.479], [0.214, 7.778, 18.6], [-0.86, 5.092, 18.974], [3.036, 2.331, 18.86], [-5.826, 5.286, 19.149], [-3.171, 3.378, 19.184], [1.969, 4.829, 19.52], [6.323, 6.195, 20.169], [-2.568, 6.729, 20.399], [1.814, 8.005, 21.223], [-0.697, 4.113, 21.553], [1.877, 2.183, 21.434], [-6.972, 5.125, 21.726], [-3.023, 2.37, 21.734], [3.607, 5.273, 22.176], [-1.594, 8.963, 22.139], [-3.983, 4.946, 22.339], [0.43, 6.257, 23.433], [-0.859, 1.424, 23.276], [3.452, 2.425, 24.107], [0.859, 9.409, 24.207]]}}, {"contact_face": "(201)", "contact_strains_percent": [6.8, -5.4], "area_angstrom2": 83.7, "formula": "Pt12Si112Sn34", "electron_barrier_eV": 0.72, "hole_barrier_eV": 0.4, "interface_energy_J_per_m2": 0.57, "rough_electron_barriers_at_the_semiconductors_upper_and_lower_faces_from_the_field_in_its_middle_eV": [0.77, 0.66], "k_mesh": [4, 4, 1], "largest_force_eV_per_angstrom": 0.077, "relaxation_settled": true, "thickest_mixed_layer_angstrom": 1.0, "contact_atoms": 46, "contact_atoms_over_3.6_angstrom_from_the_semiconductors": 30, "structure_from_the_learned_potential": {"lattice_angstrom": [[7.693, 5.44, 0.0], [-7.693, 5.44, 0.0], [-2.605, -0.735, 40.133]], "species": ["Sn", "Sn", "Sn", "Pt", "Sn", "Sn", "Pt", "Sn", "Sn", "Sn", "Pt", "Sn", "Si", "Pt", "Si", "Si", "Si", "Si", "Si", "Si", "Si", "Si", "Si", "Si", "Si", "Si", "Si", "Si", "Si", "Si", "Si", "Si", "Si", "Si", "Si", "Si", "Si", "Si", "Si", "Si", "Si", "Si", "Si", "Si", "Si", "Si", "Si", "Si", "Si", "Si", "Si", "Si", "Si", "Si", "Si", "Si", "Si", "Si", "Si", "Si", "Si", "Si", "Si", "Si", "Si", "Si", "Si", "Si", "Si", "Si", "Si", "Si", "Si", "Si", "Si", "Si", "Si", "Si", "Si", "Si", "Si", "Si", "Si", "Si", "Si", "Si", "Si", "Si", "Si", "Si", "Si", "Si", "Si", "Si", "Si", "Si", "Si", "Si", "Si", "Si", "Si", "Si", "Si", "Si", "Si", "Si", "Si", "Si", "Si", "Si", "Si", "Si", "Si", "Si", "Si", "Si", "Si", "Si", "Si", "Si", "Si", "Si", "Si", "Si", "Si", "Sn", "Sn", "Pt", "Sn", "Sn", "Pt", "Pt", "Sn", "Sn", "Sn", "Sn", "Sn", "Pt", "Sn", "Sn", "Sn", "Pt", "Sn", "Sn", "Sn", "Sn", "Pt", "Sn", "Sn", "Sn", "Sn", "Pt", "Sn", "Sn", "Sn", "Sn", "Pt", "Sn"], "cartesian_positions_angstrom": [[1.906, 9.208, -18.227], [3.469, 6.572, -17.506], [-4.966, 6.438, -17.103], [-2.64, 8.022, -17.19], [-0.136, 6.629, -16.955], [6.589, 6.218, -16.893], [1.893, 8.069, -15.677], [0.597, 3.304, -15.509], [-3.062, 2.918, -15.271], [-0.78, 8.979, -15.161], [-1.523, 5.098, -15.128], [3.581, 3.418, -15.038], [-5.488, 4.843, -14.973], [1.935, 1.487, -13.831], [1.924, 6.828, -13.618], [-3.628, 5.51, -13.579], [-1.761, 7.032, -13.507], [5.654, 6.765, -13.399], [0.002, 0.129, -13.457], [3.782, 5.399, -13.326], [0.026, 5.509, -13.337], [1.922, 2.608, -11.711], [1.954, 8.195, -11.644], [-3.799, 4.141, -11.611], [-1.926, 2.73, -11.516], [0.018, 9.57, -11.558], [0.038, 4.034, -11.519], [3.792, 4.032, -11.448], [-1.914, 8.215, -11.477], [-5.764, 6.812, -9.679], [1.934, 6.845, -9.672], [-3.841, 5.452, -9.648], [0.028, 5.443, -9.626], [5.773, 6.798, -9.604], [-7.678, 5.45, -9.612], [-1.904, 6.794, -9.61], [3.835, 5.454, -9.584], [1.931, 2.716, -7.725], [1.926, 8.169, -7.716], [-3.842, 4.091, -7.715], [-1.916, 2.733, -7.691], [-1.917, 8.162, -7.687], [0.018, 4.088, -7.697], [0.004, 9.527, -7.693], [3.848, 4.083, -7.677], [1.929, 6.808, -5.783], [-1.919, 6.797, -5.768], [-1.92, 1.366, -5.771], [1.927, 1.365, -5.785], [-3.846, 5.439, -5.778], [0.003, 0.005, -5.768], [0.008, 5.442, -5.77], [3.848, 5.444, -5.761], [-3.846, 4.08, -3.846], [0.0, 9.519, -3.846], [0.0, 4.08, -3.846], [3.846, 4.08, -3.846], [-1.923, 8.159, -3.846], [1.923, 2.72, -3.846], [1.923, 8.159, -3.846], [-1.923, 2.72, -3.846], [-1.923, 6.8, -1.923], [1.923, 1.36, -1.923], [1.923, 6.8, -1.923], [-1.923, 1.36, -1.923], [-7.693, 5.44, -1.923], [3.846, 5.44, -1.923], [-3.846, 5.44, -1.923], [0.0, 5.44, -1.923], [0.0, 9.519, 0.0], [3.846, 4.08, 0.0], [-3.846, 4.08, 0.0], [0.0, 4.08, 0.0], [1.923, 2.72, 0.0], [-1.923, 2.72, 0.0], [-1.923, 8.159, 0.0], [1.923, 8.159, 0.0], [1.923, 1.36, 1.923], [-1.923, 1.36, 1.923], [-1.923, 6.8, 1.923], [1.923, 6.8, 1.923], [3.846, 5.44, 1.923], [0.0, 5.44, 1.923], [-7.693, 5.44, 1.923], [-3.846, 5.44, 1.923], [3.846, 4.08, 3.846], [0.0, 4.08, 3.846], [0.0, 9.519, 3.846], [-3.846, 4.08, 3.846], [-1.923, 2.72, 3.846], [1.923, 8.159, 3.846], [1.923, 2.72, 3.846], [-1.923, 8.159, 3.846], [-1.924, 1.34, 5.744], [1.928, 6.797, 5.78], [1.911, 1.359, 5.767], [-1.93, 6.82, 5.808], [-0.015, 5.45, 5.768], [-3.846, 5.453, 5.75], [3.844, 5.424, 5.79], [-0.002, -0.019, 5.781], [1.889, 2.737, 7.677], [0.001, 9.486, 7.705], [-3.823, 4.098, 7.659], [-1.935, 2.681, 7.662], [1.948, 8.162, 7.71], [3.828, 4.065, 7.734], [-0.034, 4.094, 7.689], [-1.931, 8.147, 7.79], [5.748, 6.662, 9.53], [-3.835, 5.534, 9.531], [1.878, 1.356, 9.565], [1.928, 6.805, 9.646], [-0.012, 5.491, 9.604], [0.026, 10.792, 9.649], [3.781, 5.345, 9.722], [-1.898, 6.911, 9.839], [-1.956, 2.854, 11.174], [-3.907, 4.067, 11.326], [0.013, 4.025, 11.416], [1.966, 8.091, 11.622], [1.775, 2.431, 11.66], [3.738, 3.92, 11.687], [0.178, 9.714, 11.781], [-1.824, 8.287, 11.985], [-4.088, 5.944, 13.091], [-1.827, 1.432, 13.242], [0.838, 0.737, 13.264], [2.481, 6.306, 13.684], [-0.226, 5.242, 13.704], [4.582, 4.589, 13.78], [-2.072, 7.205, 14.15], [-5.505, 4.405, 15.021], [0.736, 2.746, 15.194], [6.822, 5.272, 15.429], [-2.599, 2.913, 15.765], [-0.148, 7.973, 15.817], [2.481, 7.415, 16.152], [3.699, 3.06, 15.891], [-2.33, 5.801, 16.612], [-5.842, 5.814, 17.512], [-0.685, 1.703, 17.428], [4.248, 5.732, 17.35], [0.752, 5.742, 17.628], [2.362, 8.495, 18.677], [-1.25, 8.422, 18.595], [-3.764, 7.2, 18.625], [1.35, 3.1, 18.789], [-2.312, 2.935, 19.328], [7.039, 5.703, 19.798], [3.266, 5.914, 20.269], [0.646, 6.93, 20.104], [-1.844, 5.738, 20.179], [-5.284, 5.727, 20.662], [4.038, 3.071, 21.094], [0.338, 3.117, 21.692], [-2.018, 1.705, 21.841], [3.441, 8.732, 22.302]]}, "structure_relaxed_in_r2scan": {"lattice_angstrom": [[7.693, 5.44, 0.0], [-7.693, 5.44, 0.0], [-2.6, -0.814, 40.134]], "species": ["Sn", "Sn", "Sn", "Pt", "Sn", "Sn", "Pt", "Sn", "Sn", "Sn", "Pt", "Sn", "Si", "Pt", "Si", "Si", "Si", "Si", "Si", "Si", "Si", "Si", "Si", "Si", "Si", "Si", "Si", "Si", "Si", "Si", "Si", "Si", "Si", "Si", "Si", "Si", "Si", "Si", "Si", "Si", "Si", "Si", "Si", "Si", "Si", "Si", "Si", "Si", "Si", "Si", "Si", "Si", "Si", "Si", "Si", "Si", "Si", "Si", "Si", "Si", "Si", "Si", "Si", "Si", "Si", "Si", "Si", "Si", "Si", "Si", "Si", "Si", "Si", "Si", "Si", "Si", "Si", "Si", "Si", "Si", "Si", "Si", "Si", "Si", "Si", "Si", "Si", "Si", "Si", "Si", "Si", "Si", "Si", "Si", "Si", "Si", "Si", "Si", "Si", "Si", "Si", "Si", "Si", "Si", "Si", "Si", "Si", "Si", "Si", "Si", "Si", "Si", "Si", "Si", "Si", "Si", "Si", "Si", "Si", "Si", "Si", "Si", "Si", "Si", "Si", "Sn", "Sn", "Pt", "Sn", "Sn", "Pt", "Pt", "Sn", "Sn", "Sn", "Sn", "Sn", "Pt", "Sn", "Sn", "Sn", "Pt", "Sn", "Sn", "Sn", "Sn", "Pt", "Sn", "Sn", "Sn", "Sn", "Pt", "Sn", "Sn", "Sn", "Sn", "Pt", "Sn"], "cartesian_positions_angstrom": [[1.901, 9.281, -18.193], [3.457, 6.668, -17.535], [-4.984, 6.515, -17.091], [-2.619, 8.11, -17.17], [-0.144, 6.679, -16.956], [6.581, 6.264, -16.894], [1.905, 8.076, -15.676], [0.623, 3.368, -15.568], [-3.052, 2.9, -15.181], [-0.803, 8.922, -15.104], [-1.538, 5.091, -15.092], [3.554, 3.471, -15.056], [-5.485, 4.814, -14.938], [1.931, 1.474, -13.892], [1.929, 6.821, -13.614], [-3.605, 5.497, -13.574], [-1.735, 7.011, -13.442], [5.659, 6.724, -13.352], [-0.009, 0.102, -13.464], [3.773, 5.392, -13.301], [0.04, 5.495, -13.316], [1.924, 2.58, -11.729], [1.946, 8.176, -11.64], [-3.808, 4.137, -11.611], [-1.933, 2.725, -11.505], [0.019, 9.559, -11.552], [0.044, 3.998, -11.529], [3.776, 4.011, -11.436], [-1.92, 8.216, -11.436], [-5.766, 6.8, -9.694], [1.932, 6.832, -9.667], [-3.848, 5.441, -9.641], [0.029, 5.43, -9.635], [5.769, 6.782, -9.6], [-7.678, 5.442, -9.605], [-1.907, 6.776, -9.594], [3.831, 5.442, -9.578], [1.928, 2.711, -7.737], [1.925, 8.159, -7.713], [-3.844, 4.078, -7.712], [-1.916, 2.725, -7.694], [-1.919, 8.156, -7.683], [0.015, 4.08, -7.7], [0.002, 9.515, -7.688], [3.844, 4.075, -7.673], [1.926, 6.804, -5.779], [-1.924, 6.794, -5.766], [-1.918, 1.363, -5.771], [1.925, 1.365, -5.79], [-3.849, 5.435, -5.78], [0.005, 0.002, -5.769], [0.006, 5.44, -5.772], [3.849, 5.443, -5.761], [-3.846, 4.08, -3.846], [0.0, 9.519, -3.846], [0.0, 4.08, -3.846], [3.846, 4.08, -3.846], [-1.923, 8.159, -3.846], [1.923, 2.72, -3.846], [1.923, 8.159, -3.846], [-1.923, 2.72, -3.846], [-1.923, 6.8, -1.923], [1.923, 1.36, -1.923], [1.923, 6.8, -1.923], [-1.923, 1.36, -1.923], [-7.693, 5.44, -1.923], [3.846, 5.44, -1.923], [-3.846, 5.44, -1.923], [0.0, 5.44, -1.923], [0.0, 9.519, 0.0], [3.846, 4.08, 0.0], [-3.846, 4.08, 0.0], [0.0, 4.08, 0.0], [1.923, 2.72, 0.0], [-1.923, 2.72, 0.0], [-1.923, 8.159, 0.0], [1.923, 8.159, 0.0], [1.923, 1.36, 1.923], [-1.923, 1.36, 1.923], [-1.923, 6.8, 1.923], [1.923, 6.8, 1.923], [3.846, 5.44, 1.923], [0.0, 5.44, 1.923], [-7.693, 5.44, 1.923], [-3.846, 5.44, 1.923], [3.846, 4.08, 3.846], [0.0, 4.08, 3.846], [0.0, 9.519, 3.846], [-3.846, 4.08, 3.846], [-1.923, 2.72, 3.846], [1.923, 8.159, 3.846], [1.923, 2.72, 3.846], [-1.923, 8.159, 3.846], [-1.922, 1.338, 5.742], [1.931, 6.797, 5.783], [1.914, 1.358, 5.768], [-1.927, 6.819, 5.807], [-0.011, 5.45, 5.768], [-3.841, 5.452, 5.75], [3.846, 5.422, 5.795], [0.002, -0.015, 5.779], [1.899, 2.736, 7.68], [0.005, 9.492, 7.705], [-3.82, 4.092, 7.658], [-1.928, 2.679, 7.659], [1.946, 8.165, 7.708], [3.834, 4.061, 7.741], [-0.025, 4.088, 7.687], [-1.922, 8.15, 7.787], [5.749, 6.646, 9.521], [-3.826, 5.533, 9.523], [1.893, 1.364, 9.571], [1.936, 6.81, 9.644], [0.006, 5.482, 9.6], [0.037, 10.8, 9.65], [3.78, 5.345, 9.73], [-1.883, 6.9, 9.824], [-1.944, 2.844, 11.15], [-3.89, 4.06, 11.321], [0.022, 4.021, 11.422], [1.96, 8.108, 11.617], [1.787, 2.434, 11.668], [3.763, 3.907, 11.688], [0.169, 9.715, 11.78], [-1.805, 8.272, 11.939], [-4.1, 5.953, 13.059], [-1.867, 1.447, 13.239], [0.809, 0.75, 13.289], [2.433, 6.372, 13.665], [-0.231, 5.249, 13.686], [4.502, 4.637, 13.822], [-2.085, 7.209, 14.141], [-5.511, 4.425, 15.013], [0.709, 2.799, 15.198], [6.866, 5.303, 15.399], [-2.596, 2.932, 15.713], [-0.149, 7.976, 15.772], [2.505, 7.427, 16.14], [3.687, 2.974, 15.91], [-2.318, 5.773, 16.612], [-5.887, 5.764, 17.553], [-0.712, 1.72, 17.418], [4.313, 5.736, 17.29], [0.76, 5.762, 17.631], [2.414, 8.482, 18.647], [-1.238, 8.46, 18.582], [-3.773, 7.239, 18.548], [1.337, 3.088, 18.759], [-2.291, 2.971, 19.327], [7.02, 5.718, 19.801], [3.323, 5.951, 20.29], [0.654, 6.976, 20.079], [-1.864, 5.785, 20.143], [-5.266, 5.723, 20.676], [4.025, 3.053, 21.054], [0.341, 3.103, 21.742], [-2.037, 1.724, 21.823], [3.359, 8.666, 22.325]]}}], "notes_on_the_results": {"notes": ["the chemical potentials given are in the middle of the range that the two crystals allow; the search could add or remove atoms at those, as if from a reservoir, and the interface energy includes what that gained; had the two crystals been their only source, with pure elements left over, the same cells would give about 0.8 J/m², or less if those elements reacted in turn"]}, "run_times": ["structure search with the learned potential PET-MAD, 2 runs (158 atoms): 516 to 557 s each on 16 vCPUs (AMD EPYC).", "r²SCAN relaxation in our DFT code, 2 runs (158 atoms): 107 to 131 s each on 16 vCPUs (AMD EPYC).", "r²SCAN single point in our DFT code (158 atoms): 931 s on 16 vCPUs (Intel Xeon).", "r²SCAN single point in our DFT code (158 atoms): 184 s on 16 vCPUs (AMD EPYC)."]}